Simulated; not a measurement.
{"formula": "C14H12Cl6Si2", "space_group": "P-1", "property": "refractive index and optical absorption", "method": {"name": "r²SCAN+rVV10 by independent particles, moved to HSE06's gap, without excitons, local fields, phonons or spin–orbit coupling", "program": "dft", "known_error": "In our tests on three crystals of molecules or rare-gas atoms the refractive index was 6 to 9% too high, partly because their relaxed cells are denser than the measured ones."}, "notes": ["Local fields, which are strong in a molecule or a molecular ion, would lower the index most along its bonds, and can halve the birefringence.", "The onsets rest on HSE06's gap, which is too narrow in such crystals, and leave out excitons, which lower a real edge and so take back much of that error, or reverse it. In our two tests, that gap lay 0.3 and 0.4 eV above the measured edge of absorption.", "Coordinates of k are in the reciprocal axes of the conventional cell.", "The remaining notes are on the crystal's structure and ground state.", "In a crystal of molecules, the gap in r²SCAN+rVV10 was typically 35 to 45% narrower than by G₀W₀ in our tests."], "values": {"refractive_index_at_long_wavelengths": 1.77, "electronic_permittivity": 3.12, "refractive_index_at_589_nm": 1.8, "refractive_index_at_589_nm_by_polarisation": {"at 52° from b": 1.64, "at 40° from a": 1.85, "at 38° from c": 1.91}, "birefringence_at_long_wavelengths": 0.242, "birefringence_at_589_nm": 0.271, "abbe_number": 30, "onset_of_direct_absorption_at_1_per_μm_eV": 5.23, "onset_above_band_gap_eV": 0.09, "onset_of_direct_absorption_at_10_per_μm_eV": 5.3, "direct_absorption_at_589_nm_per_μm": 0, "efficiency_of_an_ideal_solar_cell_0.5_μm_thick_by_direct_absorption_percent": 0.0}, "structure": {"cell": {"a": 6.306, "b": 8.55, "c": 9.341, "alpha": 80.64, "beta": 70.75, "gamma": 68.39}, "sites": [["Si", "2i", 0.1501, 0.1946, 0.3422], ["C", "2i", 0.0409, 0.1726, 0.866], ["C", "2i", 0.0472, 0.0688, 0.7637], ["C", "2i", 0.1143, 0.9879, 0.4305], ["C", "2i", 0.1274, 0.8813, 0.3113], ["C", "2i", 0.14, 0.6722, 0.1051], ["C", "2i", 0.3122, 0.7276, 0.2781], ["C", "2i", 0.3177, 0.6232, 0.1765], ["H", "2i", 0.1423, 0.5901, 0.0271], ["H", "2i", 0.1782, 0.1325, 0.9227], ["H", "2i", 0.1916, 0.9491, 0.741], ["H", "2i", 0.2711, 0.9251, 0.4716], ["H", "2i", 0.4503, 0.6884, 0.3345], ["H", "2i", 0.4597, 0.5026, 0.1539], ["Cl", "2i", 0.1643, 0.6382, 0.6861], ["Cl", "2i", 0.268, 0.3017, 0.4663], ["Cl", "2i", 0.3965, 0.161, 0.1329]], "relaxed_in": "r²SCAN+rVV10", "starting_structure": "a measured one from the Crystallography Open Database"}, "ground_state": {"method": "r²SCAN+rVV10", "program": "dft", "energy_above_hull_meV_per_atom": 112, "magnetic_order": "none"}, "notes_on_the_results": {"notes": ["Every transition is moved up by 0.75 eV, which makes the least direct gap 5.15 eV, as in HSE06. That is also its band gap, to within 0.02 eV.", "The transition across r²SCAN+rVV10's least direct gap, at the zone-boundary point k = (0, 0, 0.5), is forbidden or nearly so: its Kane energy 2|p|²/m is under 0.01 eV. The first transition at that point whose mean Kane energy is 1 eV or more lies 0.32 eV higher.", "Some polarisation reaches 1 per μm at 5.19 eV, and at 5.66 eV all of them do, a spread of 0.46 eV. The first polarisation lies at 22° from c and the last at 56° from a, 78° apart.", "Up to 12 eV, the mean ε₂, smoothed by 0.1 eV, has peaks of 6.4 at 5.8 eV and 2.1 at 8.6 eV.", "The remaining notes are on the crystal's structure and ground state.", "Its volume ends 6% smaller than in the measured structure from which it began. The calculation leaves out thermal and zero-point expansion."]}, "run_times": {"this_property": ["HSE06 single point with band energies (34 atoms, 12 k-points, bands at 7 k-points): 20 s on 16 vCPUs (AMD EPYC).", "r²SCAN+rVV10 single point with independent-particle optics (34 atoms, 48 k-points, 24-point k-mesh for the optics, 156 bands, k·p interpolation between the k-points): 28 s on 16 vCPUs (Intel Xeon).", "r²SCAN+rVV10 single point with independent-particle optics (34 atoms, 48 k-points, 1 k-point for the optics, 57 empty bands): 27 s on 16 vCPUs (AMD EPYC).", "Together these used 20 vCPU-minutes."]}}